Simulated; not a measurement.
{"formula": "Pd2PtAu9", "space_group": "P4/mmm", "property": "optical response and colour of a metal", "method": {"name": "r²SCAN", "program": "dft", "known_error": "In our tests on 21 metals, its reflectance near 633 nm missed the measured one by 4 percentage points in the median, but by 19 to 28 in copper, TiN and AuAl₂, and in an earlier test by 38 in VN."}, "notes": ["The spectrum is that of independent particles, without local fields or spin–orbit coupling. The free electrons' damping isn't calculated, but taken as 0.1 eV. The transitions between bands are smeared by 0.1 eV, and their lifetimes, which would smooth peaks and dips, are left out.", "A reflectance is a flat surface's at normal incidence, and the colour is that of its mirror reflection in daylight. They and ε are means over polarisations. The film is free-standing and has that mean ε, and the sunlight is AM1.5G. The sphere is far smaller than the wavelength, and a value for a range is a mean over photon energy. The dip is the lowest clear local minimum from 390 to 750 nm, and its place is only rough.", "r²SCAN puts the filled d bands of Au too high, so any transitions from them begin too low, in a true metal by some tenths of an eV.", "The lowest plasmon is taken as the first energy at which ε₁ rises through zero with an ε₂ under 2, or under 5 if that zero is sharp. The strongest peak of energy loss can lie far higher. Over 8 eV ε₁ often grazes zero, so the plasmon can be many eV wide, and another zero could have counted. Its energy hasn't been tested against measurement."], "values": {"unscreened_plasma_energy_of_free_electrons_eV": 6.94, "polarisation_of_plasmon_and_onset": "none, as they are those of the mean ε", "lowest_plasmon_eV": 21.43, "interband_onset_eV": null, "reflectance_percent": {"450 nm": 54, "550 nm": 51, "633 nm": 60, "650 nm": 61}, "permittivity_at_633_nm": {"ε1": -6.8, "ε2": 14}, "dip_in_reflectance": {"wavelength_nm": 520, "reflectance_percent": 49}, "interband_ε2": {"0.5 eV": 6.1, "0.75 eV": 5.3, "1 eV": 15, "1.25 eV": 20, "1.5 eV": 19, "2 eV": 13, "3 eV": 12, "5 eV": 5.2}, "plasmonic_quality_−ε1/ε2_at_633_nm": 0.49, "colour_CIELAB": {"L*": 78, "a*": 7, "b*": -1, "C*": 7}, "sunlight_absorbed_by_an_opaque_piece_percent": 34, "daylight_through_a_10_nm_film_percent": 32, "width_of_hyperbolic_range_eV": 0.0, "absorption_of_a_small_sphere_in_water_um2_per_um3": {"400 to 700 nm": 19, "700 to 1350 nm": 5.5}, "mean_interband_ε2_from_800_to_2500_nm": 13}, "structure": {"cell": {"a": 4.069, "c": 12.221}, "sites": [["Pd", "2g", 0, 0, 0.3333], ["Pt", "1a", 0, 0, 0], ["Au", "1c", 0.5, 0.5, 0], ["Au", "2e", 0, 0.5, 0.5], ["Au", "2h", 0.5, 0.5, 0.3339], ["Au", "4i", 0, 0.5, 0.1673]], "relaxed_in": "r²SCAN", "starting_structure": "a calculated one from the Alexandria database"}, "ground_state": {"method": "r²SCAN", "program": "dft", "energy_above_hull_meV_per_atom": 16, "magnetic_order": "none"}, "notes_on_the_results": {"notes": ["The free electrons' plasma energy is 6.94 eV (6.9 across c and 7.0 along c). The mean ε₁ first rises through zero at 5.21 eV, but with an ε₂ of 5.1 that is too damped to count as a plasmon. The lowest zero that is sharp, or has little loss, is the plasmon at 21.43 eV.", "Up to 8 eV, the mean ε₂ of the transitions between bands has a local peak of 20 at 1.3 eV. It is already over 1 at 0.3 eV, the lowest energy that is looked at, so no onset is given. A clear window, in which it stays under 1 just above the plasmon, is looked for only where the plasmon lies under 5 eV.", "The absorption of a small sphere of it in water has no strong, clear peak between 0.5 and 5 eV, but rises to 72 μm² per μm³ by 5 eV. The sphere's plasmon needs ε₁ near −3.5 and a small ε₂.", "From 5.18 eV to 5.25 eV, ε₁ is negative for one polarisation and positive for another. But to count as hyperbolic it has to be larger in size than ε₂ in both, and no such range is 0.05 eV wide. Within that stretch it comes nearest at 5.22 eV, where ε is 0.03 + 5.1i across c and −0.03 + 5.1i along c."]}, "run_times": {"this_property": ["r²SCAN single point with independent-particle optics (12 atoms, 288 k-points, 190 bands, k·p interpolation between the k-points): 5.1 min on 4 vCPUs (Intel Xeon)."]}}